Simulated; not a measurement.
{"formula": "TiNbCo2", "space_group": "P4/mmm", "property": "magnetic ordering temperature, exchange couplings and magnons", "method": {"name": "r²SCAN linear response, with a classical Monte Carlo", "program": "The DFT code and UppASD 6.0.2"}, "notes": ["The spins are turned slightly, with all the electrons free to relax, and the energy is mapped on E = −Σ J e·e over pairs of unit vectors, so a positive J favours parallel spins.", "The Curie–Weiss temperature is much rougher than an ordering temperature, and can have the wrong sign where couplings compete.", "A coupling's neighbours are the number of such pairs that an atom of its first site has, on average.", "The remaining notes are on the crystal's structure and ground state.", "r²SCAN puts the magnetic metals Cr, Fe and Co too low in energy beside many of their compounds, so one that has been made can seem unstable, most of all where that element is among its competing phases.", "r²SCAN can give a metal moments that are too large, or that the real one lacks, and can choose the wrong order."], "caution": "Some of these results are doubtful; see the notes after them.", "structure": {"cell": {"a": 3.032, "c": 6.087}, "sites": [["Ti", "1a", 0, 0, 0], ["Nb", "1b", 0, 0, 0.5], ["Co", "2h", 0.5, 0.5, 0.2388]], "relaxed_in": "r²SCAN", "starting_structure": "a calculated one from the Alexandria database"}, "values": {"curie_temperature_K": 424, "mean_field_temperature_K": 527, "curie_weiss_temperature_K": 527, "model_keeps_the_order": true, "magnon_bandwidth_meV": 327, "spin_wave_stiffness_meV_Å2": 413, "exchange_stiffness_pJ_per_m": 8.7, "mean_spins_with_what_they_induce_μB": {"Co": 1.47}, "chief_couplings": [{"pair": "Co–Co", "distance_Å": 2.91, "neighbours": 1, "J_meV": 23.5}, {"pair": "Co–Co", "distance_Å": 3.03, "neighbours": 4, "J_meV": 14.3}, {"pair": "Co–Co", "distance_Å": 3.18, "neighbours": 1, "J_meV": 2.3}, {"pair": "Co–Co", "distance_Å": 4.2, "neighbours": 4, "J_meV": -1.8}, {"pair": "Co–Co", "distance_Å": 4.29, "neighbours": 4, "J_meV": 1.2}, {"pair": "Co–Co", "distance_Å": 4.39, "neighbours": 4, "J_meV": 8.6}, {"pair": "Co–Co", "distance_Å": 5.34, "neighbours": 4, "J_meV": 4.7}, {"pair": "Co–Co", "distance_Å": 8.99, "neighbours": 1, "J_meV": -2.7}]}, "ground_state": {"method": "r²SCAN", "program": "dft", "energy_above_hull_meV_per_atom": 8, "magnetic_order": "ferromagnetic"}, "notes_on_the_results": {"notes": ["In this calculation it is a metal. The moments on Ti (0.30 μB) and Nb (0.27 μB) count as induced, and not as spins. Induced moments are by Hirshfeld's partitioning.", "All of one atom's couplings add up to: Co +136 meV. The model fades them out between 12 and 24 Å, and each sum is of the faded ones, though the chief couplings are given whole.", "In the model this order is stable against every small turn, so no spiral, canting or other order lies lower.", "The magnons are from linear spin-wave theory without anisotropy. The higher magnons would be broadened by the electrons' spin flips.", "The response is on a k-mesh of 1,600 points, with a smearing of 0.1 eV.", "A metal's distant couplings converge slowly. In our test on 142 metals of up to 16 atoms, by the force theorem, a k-mesh 1.5 times as fine, with the couplings faded out by 36 Å, changed the mean-field temperature by a median 1%. It changed those stiffnesses and magnon speeds that we would give as values by a median 3%, and one in ten by over 14%, and it reversed the order's stability against small turns in 9 of the metals."]}, "run_times": {"this_property": ["r²SCAN single point (4 atoms, 294 k-points, spin-polarised, light settings): 6 s on 4 vCPUs (AMD EPYC).", "r²SCAN single point with exchange couplings (4 atoms, 1,600 k-points, spin-polarised): 7.0 min on 4 vCPUs (Intel Xeon).", "UppASD, classical Heisenberg Monte Carlo temperature scan with the model's ground state and spin waves (2 spins and 2,094 couplings per cell, supercells of some thousands of spins): 8.2 min on 4 vCPUs (AMD EPYC).", "Together these used 61 vCPU-minutes."]}}